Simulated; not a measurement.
{"formula": "CaCu3Ti4O12", "space_group": "Im-3", "property": "magnetic ordering temperature, exchange couplings and magnons", "method": {"name": "r²SCAN fit to collinear orders' energies, with a classical Monte Carlo", "program": "The DFT code and UppASD 6.0.2", "known_error": "On insulators in our tests, it came within a quarter of the measured ordering temperature for 8 of 17, and was mostly too high."}, "notes": ["The couplings are from the energies of collinear orders, with the relaxed crystal held. 12 runs were made, in cells of up to 40 atoms. The k-meshes have 27 to 64 points.", "The Curie–Weiss temperature is much rougher than an ordering temperature, and can have the wrong sign where couplings compete.", "With the same couplings, quantum spins S would have mean-field and Curie–Weiss temperatures (S + 1)/S times as large as these classical ones.", "The remaining notes are on the crystal's structure and ground state.", "r²SCAN can choose the wrong magnetic order, or give one to a crystal that really has none."], "caution": "Some of these results are doubtful; see the notes after them.", "structure": {"cell": {"a": 7.387}, "sites": [["Ca", "2a", 0, 0, 0], ["Cu", "6b", 0, 0.5, 0.5], ["Ti", "8c", 0.25, 0.25, 0.25], ["O", "24g", 0, 0.1777, 0.3032]], "relaxed_in": "r²SCAN", "starting_structure": "a measured one from the Crystallography Open Database"}, "values": {"neel_temperature_K": null}, "measured": ["The measured magnetic order of its Cu atoms is antiferromagnetic, in ferromagnetic planes stacked antiferromagnetically along [111], down to 2 K, by magnetic susceptibility, on a polycrystal (Krohns et al., arXiv:0907.0627, 2009).", "The measured Néel temperature of its Cu atoms is 25.5 K, by magnetic susceptibility, on undoped and lightly doped polycrystals (Krohns et al., arXiv:0907.0627, 2009).", "The measured Weiss temperature is −34.6 K, the weakest of four ceramics tempered for different times, from the magnetic susceptibility, on a polycrystal (Krohns et al., arXiv:0907.0627, 2009).", "A real order can be non-collinear, or repeat over a longer distance than any of the few arrangements that are calculated.", "A measured Weiss temperature is the intercept of a fit, and depends on the range that is fitted and on the crystal field as well as on the exchange."], "ground_state": {"method": "r²SCAN", "program": "dft", "energy_above_hull_meV_per_atom": 11, "magnetic_order": "antiferromagnetic"}, "notes_on_the_results": {"notes": ["This fit gave KCuF₃ five times its measured temperature, so with spins on Cu none of the figures below is given as a value.", "They are fitted to E = −Σ J e·e over pairs of unit vectors, so a positive J favours parallel spins. There are 6 couplings, out to 7.4 Å, which take in those of longer bonds. The fit misses the energies by 0.02 meV per spin, where those energies span 10 meV per spin. The spins are Cu 1.0 μB, by the orders' net moments.", "The chief couplings in meV, each with the first atom's number of such neighbours and how their spins lie: Cu–Cu +0.34 (4 at 3.69 Å, opposed), +0.55 (8 at 5.22 Å, parallel), −0.98 (8 at 6.40 Å, opposed), −1.33 (2 at 7.39 Å, parallel), −0.20 (4 at 7.39 Å, parallel).", "All of one atom's couplings add up to: Cu +7.50 meV. In such a sum each counts as positive where it favours this order. In the model, parallel spins lie 6.5 meV per spin above this order, with the structure held.", "In the model this order is stable against every small turn, so no spiral, canting or other order lies lower.", "In a classical Monte Carlo (UppASD) it orders at 22 K, against 29 K in mean field. Couplings that oppose this order cancel 39% of those that favour it. The Monte Carlo's figure is sensitive to errors in that share. The Curie–Weiss temperature is −21 K.", "Magnons, by UppASD's linear spin-wave theory without anisotropy: their band is 25 meV wide, and long waves travel at 6.9 km/s.", "The remaining notes are on the crystal's structure and ground state.", "Without a U, the gap in r²SCAN of a compound with moments on an open d shell can be several times too narrow."]}, "run_times": {"this_property": ["r²SCAN single point, 4 runs (spin-polarised): from 13 s (20 atoms, 4×4×4 k-mesh) to 24 s (40 atoms, 3×3×3 k-mesh) on 4 vCPUs (AMD EPYC), summing to 75 s.", "r²SCAN single point, 8 runs (40 atoms, spin-polarised): from 18 s (3×3×3 k-mesh) to 43 s (30 k-points) on 16 vCPUs (AMD EPYC), summing to 3.6 min.", "UppASD, classical Heisenberg Monte Carlo temperature scan with the model's ground state and spin waves (6 spins and 78 couplings per cell, supercells of some thousands of spins): 18 s on 16 vCPUs (AMD EPYC).", "Together these used 67 vCPU-minutes."]}}